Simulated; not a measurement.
{"formula": "Sr2AlGeP", "space_group": "P2_1/m", "property": "point defect", "of": {"defect": "Ge on P's site"}, "method": {"name": "DD-RSH-CAM supercell at one k-point, with the atoms held where r²SCAN+rVV10 left them after a search in PBEsol, and corrected for its size", "program": "VASP 6.6.1, with our DFT code for the band gap and the permittivities, and pydefect 0.10.1 for the correction"}, "notes": ["Charges from +1 to −1 were calculated, in a supercell of 50 atoms whose images lie 10.9 Å apart. There, at one mean-value k-point, away from Γ, VASP relaxed nine defect structures with PBEsol, and then, with r²SCAN+rVV10, the best at each charge that the defect held. A relaxation stops, often at its first step in the second functional, once it is predicted to gain under 4 meV more in the first or 8 meV in the second, and that gain is counted. One that runs out of steps may have up to 50 meV left. The size correction (after Kumagai and Oba) uses a static permittivity of 17 to 22 by axis.", "Only the nearest neighbours are listed, so longer bonds may be left out."], "caution": "Some of these results are doubtful; see the notes after them.", "values": {"host_band_gap_eV": 0.67, "stable_charges": [0, -1], "transition_levels": [{"charges": "0/-1", "above_valence_band_eV": 0.51, "below_conduction_band_eV": 0.15}]}, "structure": {"cell": {"a": 7.521, "b": 4.246, "c": 9.296, "beta": 107.16}, "sites": [["Sr", "2e", 0.176, 0.25, 0.4004], ["Sr", "2e", 0.2295, 0.25, 0.9625], ["Al", "2e", 0.5078, 0.25, 0.7311], ["Ge", "2e", 0.6812, 0.25, 0.3031], ["P", "2e", 0.8235, 0.25, 0.8238]], "relaxed_in": "r²SCAN+rVV10", "starting_structure": "a calculated one from the Alexandria database"}, "ground_state": {"method": "r²SCAN+rVV10", "program": "our DFT code", "energy_above_hull_meV_per_atom": 47, "magnetic_order": "none"}, "notes_on_the_results": {"notes": ["VASP then ran DD-RSH-CAM on three of the defect's structures and on the perfect cell, with the atoms held. Those are the states that were stable in r²SCAN or might become so, and the hybrid hasn't tested any other charge. The valence-band top is the perfect cell's highest level, moved by r²SCAN's step from its k-point to the true top, and the gap of 0.7 eV is DD-RSH-CAM's by our DFT code. DD-RSH-CAM's share of exact exchange falls from 100% at short range to 8% at long range, which is the inverse of the crystal's electronic permittivity, and is half way between at 0.4 Å.", "As the Fermi level rises through the gap, the defect's charge goes from 0 to −1. (0/−1) lies 0.51 eV above the valence-band top and 0.15 eV below the conduction-band bottom. No positive state was found to be stable in the gap (though the crossing (+1/0) lies only 0.15 eV inside the valence band).", "Counting from the valence-band top, the study from r²SCAN+rVV10's energies, in HSE06's gap of 0.7 eV, has (0/−1) at 0.50 eV. That puts (0/−1) 0.18 eV below HSE06's conduction-band bottom.", "At a charge of −1, it has 1 Al at 2.36 Å and 5 Sr at 2.92 to 3.05 Å, where P had 1 Al at 2.27 Å and 5 Sr at 2.94 to 3.01 Å. At a charge of 0, with one unpaired electron and 58% of the atoms' spin on one Ge, it has 1 Al at 2.38 Å and 5 Sr at 3.00 to 3.10 Å, where P had 1 Al at 2.27 Å and 5 Sr at 2.94 to 3.01 Å.", "Not every starting structure settled in the search for a distortion that traps a hole at a charge of −1, so a lower state at a charge of 0 may have been missed.", "The remaining notes are on the crystal's structure and ground state.", "In r²SCAN+rVV10, a gap as narrow as this crystal's is often half the real one, or less."], "on_the_method": {"known_error": "This sort of defect wasn't checked systematically, but donors' levels deeper than 0.1 eV were 0.4 eV from measured ones on average, and anion vacancies' 0.2 eV."}}, "run_times": {"this_property": ["Our DFT code, r²SCAN DFPT permittivity and Born charges with their ground state (10 atoms, 84 k-points, 360-point k-mesh for the density and further k-points of its own for the field's response): 1.8 min on 16 vCPUs (AMD EPYC).", "Our DFT code, RPA@r²SCAN dielectric matrix at one q-point with its ground state (10 atoms, 2 k-points, 1,183 empty bands, 150 eV screening cutoff): 32 s on 16 vCPUs (Intel Xeon).", "Our DFT code, DD-RSH-CAM single point (10 atoms, 48 k-points): 79 s on 16 vCPUs (Intel Xeon).", "Our DFT code, DD-RSH-CAM's screened stand-in single point with band energies (10 atoms, 48 k-points, bands at 4 k-points): 5.2 min on 16 vCPUs (Intel Xeon).", "Our DFT code, r²SCAN single point, 2 runs (10 atoms): 9 s (36 k-points) and 24 s (144 k-points) on 4 vCPUs (AMD EPYC).", "Our DFT code, r²SCAN single point with band energies (10 atoms, 84 k-points, bands at 142 k-points): 16 s on 16 vCPUs (AMD EPYC).", "Our DFT code, r²SCAN single point with band energies, 3 runs (10 atoms, 84 k-points): from 18 s to 19 s (both of those: bands at 30 k-points) on 4 vCPUs (AMD EPYC), summing to 55 s.", "Our DFT code, HSE06 single point with band energies (10 atoms, 48 k-points, bands at 4 k-points): 1.9 min on 16 vCPUs (Intel Xeon).", "Our DFT code, r²SCAN single point with band energies (10 atoms, 72 k-points, bands at 4 k-points): 12 s on 4 vCPUs (Intel Xeon).", "Our DFT code, r²SCAN DFPT Γ-point phonons, permittivity and Born charges with their ground state (10 atoms, 84 k-points, 360-point k-mesh for the density and further k-points of its own for the field's response): 4.4 min on 16 vCPUs (Intel Xeon).", "pydefect, finite-size charge corrections, 12 runs: 2 s each on 4 vCPUs, summing to 24 s.", "Its runs, timed or not, include those on the perfect crystal, and the semilocal search for the defect's structures."]}}